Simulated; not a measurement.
{"formula": "Na4CaSi2Se6", "space_group": "C2", "property": "band gap under pressure", "method": {"name": "r²SCAN, from cells of slightly less and more volume with the shape and atoms relaxed, at 0 K", "program": "dft", "known_error": "In our tests of r²SCAN on nine mostly stiff crystals without moments, the gap's dE/d ln V was on average 1.0 eV from the measured one and its dE/dP 7 meV per GPa, though a soft crystal's error per GPa can be many times that."}, "notes": ["The remaining notes are on the crystal's structure and ground state.", "The gap in r²SCAN is typically 20 to 30% too narrow, by our tests."], "caution": "Some of these results are doubtful; see the notes after them.", "structure": {"cell": {"a": 7.834, "b": 12.188, "c": 7.062, "beta": 107.09}, "sites": [["Na", "2a", 0, 0, 0], ["Na", "2a", 0, 0.3082, 0], ["Na", "2a", 0, 0.6439, 0], ["Na", "2b", 0, 0.4691, 0.5], ["Ca", "2b", 0, 0.8257, 0.5], ["Si", "4c", 0.1557, 0.1505, 0.5564], ["Se", "4c", 0.2398, 0.9943, 0.742], ["Se", "4c", 0.2462, 0.6528, 0.7174], ["Se", "4c", 0.2464, 0.8024, 0.2525]], "relaxed_in": "r²SCAN", "starting_structure": "a guess, made by putting other elements into another crystal's structure, and relaxing or resizing it with learned potentials"}, "values": {"gap_slope_with_pressure_meV_per_GPa": 32.7, "gap_slope_with_log_volume_eV": -0.91, "least_direct_gap_slope_with_log_volume_eV": -1.2, "hydrostatic_bulk_modulus_GPa": 27.7}, "ground_state": {"method": "r²SCAN", "program": "dft", "energy_above_hull_meV_per_atom": 0, "band_gap_eV": 3.24, "magnetic_order": "none"}, "notes_on_the_results": {"notes": ["With 2% less and more volume (steps of 0.02 in ln V), and the shape and atoms relaxed, the pressure changes by +0.58 and −0.53 GPa, which is a bulk modulus of 27.7 GPa. Each 1% of volume changes a by 0.26%, b by 0.36% and c by 0.37%, and the angles too.", "The r²SCAN gap changes by +19 meV when squeezed and by −17 meV when stretched, so dE/d ln V is −0.91 eV and dE/dP is 32.7 meV per GPa.", "The least direct gap changes by +25 meV when squeezed and by −23 meV when stretched, so its dE/d ln V is −1.20 eV and its dE/dP is 43.2 meV per GPa.", "A slope of under 1 eV in the volume is within the method's error, so even its sign is unsure."]}, "run_times": {"this_property": ["r²SCAN relaxation in a fixed cell, 7 runs (13 atoms, 150 k-points): from 16 s (1 step) to 53 s (5 steps) on 16 vCPUs (Intel Xeon), summing to 3.8 min.", "r²SCAN single point with band energies, 3 runs (13 atoms, 30 k-points, bands at 27 k-points): 38 to 48 s each on 4 vCPUs (Intel Xeon), summing to 2.1 min.", "Together these used 69 vCPU-minutes."]}}